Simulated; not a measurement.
{"formula": "Y3Cu2Al9", "space_group": "Immm", "property": "optical response and colour of a metal", "method": {"name": "r²SCAN", "program": "dft", "known_error": "In our tests on 21 metals, its reflectance near 633 nm missed the measured one by 4 percentage points in the median, but by 19 to 28 in copper, TiN and AuAl₂, and in an earlier test by 38 in VN."}, "notes": ["The spectrum is that of independent particles, without local fields or spin–orbit coupling. The free electrons' damping isn't calculated, but taken as 0.1 eV. The transitions between bands are smeared by 0.1 eV, and their lifetimes, which would smooth peaks and dips, are left out.", "A reflectance is a flat surface's at normal incidence, and the colour is that of its mirror reflection in daylight. They and ε are means over polarisations. The film is free-standing and has that mean ε, and the sunlight is AM1.5G. The sphere is far smaller than the wavelength, and a value for a range is a mean over photon energy. The dip is the lowest clear local minimum from 390 to 750 nm, and its place is only rough.", "The lowest plasmon is taken as the first energy at which ε₁ rises through zero with an ε₂ under 2, or under 5 if that zero is sharp. The strongest peak of energy loss can lie far higher. Over 8 eV ε₁ often grazes zero, so the plasmon can be many eV wide, and another zero could have counted. Its energy hasn't been tested against measurement."], "values": {"unscreened_plasma_energy_of_free_electrons_eV": 3.23, "least_unscreened_plasma_energy_over_polarisations_eV": 2.58, "polarisation_of_plasmon_and_onset": "along a", "lowest_plasmon_eV": 14.73, "interband_onset_eV": null, "reflectance_percent": {"450 nm": 58, "550 nm": 60, "633 nm": 59, "650 nm": 59}, "permittivity_at_633_nm": {"ε1": 1.5, "ε2": 30}, "dip_in_reflectance": {"wavelength_nm": 480, "reflectance_percent": 57}, "interband_ε2": {"0.5 eV": 63, "0.75 eV": 51, "1 eV": 36, "1.25 eV": 40, "1.5 eV": 32, "2 eV": 30, "3 eV": 21, "5 eV": 7.0}, "colour_CIELAB": {"L*": 81, "a*": 0, "b*": 2, "C*": 2}, "sunlight_absorbed_by_an_opaque_piece_percent": 39, "daylight_through_a_10_nm_film_percent": 16, "width_of_hyperbolic_range_eV": 0.0, "absorption_of_a_small_sphere_in_water_um2_per_um3": {"400 to 700 nm": 11, "700 to 1350 nm": 4.0}, "mean_interband_ε2_from_800_to_2500_nm": 43}, "structure": {"cell": {"a": 4.239, "b": 9.979, "c": 12.114}, "sites": [["Y", "2a", 0, 0, 0], ["Y", "4i", 0, 0, 0.3131], ["Cu", "4h", 0, 0.2114, 0.5], ["Al", "2d", 0.5, 0, 0.5], ["Al", "8l", 0, 0.2795, 0.1255], ["Al", "8l", 0, 0.3687, 0.341]], "relaxed_in": "r²SCAN", "starting_structure": "a calculated one from the Alexandria database"}, "ground_state": {"method": "r²SCAN", "program": "dft", "energy_above_hull_meV_per_atom": 26, "magnetic_order": "none"}, "notes_on_the_results": {"notes": ["The free electrons' plasma energy is 3.23 eV (3.8 along a, 3.2 along b and 2.6 along c). The plasmon is given for light polarised along a, where the crystal conducts best. That polarisation's ε₁ first rises through zero at 0.91 eV, but with an ε₂ of 32 that is too damped to count as a plasmon. The lowest zero that is sharp, or has little loss, is the plasmon at 14.73 eV.", "For light polarised along a, the ε₂ of the transitions between bands is already over 1 at 0.3 eV, the lowest energy that is looked at, so no onset is given. A clear window, in which it stays under 1 just above the plasmon, is looked for only where the plasmon lies under 5 eV.", "At 633 nm, depending on the polarisation, it reflects 58% along a, 57% along b and 63% along c, a contrast of 5 points by the unrounded values.", "The absorption of a small sphere of it in water has no strong, clear peak between 0.5 and 5 eV, but rises to 67 μm² per μm³ by 5 eV. The sphere's plasmon needs ε₁ near −3.5 and a small ε₂.", "From 0.3 eV, the lowest energy that is looked at, to 1.00 eV, ε₁ is negative for one polarisation and positive for another, and that is the widest of several such stretches. But to count as hyperbolic it has to be larger in size than ε₂ in both, and no such range is 0.05 eV wide. Within that stretch it comes nearest at 0.61 eV, where ε is −12 + 51i along a, 5.3 + 73i along b and 13 + 55i along c."]}, "run_times": {"this_property": ["r²SCAN single point with independent-particle optics (14 atoms, 288 k-points, 144-point k-mesh for the optics, 140 bands, k·p interpolation between the k-points): 1.8 min on 4 vCPUs (AMD EPYC)."]}}